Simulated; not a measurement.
{"material": "MgAg on AlGaN₂(0001)", "family": "contacts to nitride semiconductors", "design": {"semiconductor": "AlGaN2", "face": "(0001)", "contact": "MgAg"}, "name": "MgAg on AlGaN₂(0001)", "semiconductor": "AlGaN2", "semiconductor_face": "(0001)", "contact": "MgAg", "contact_structure": "relaxed from COD 1509456", "contact_space_group": "Pm-3m", "spin": "none, so any magnetic order is left out", "terminating_element": null, "segregated_element": null, "method": "Periodic cells of alternating semiconductor and contact, each with two interfaces and its own orientation of the contact, which takes the strain. The learned potential PET-MAD chose each cell's endings and arrangement. Our DFT code then relaxed all but the semiconductor's middle in r²SCAN (PAW, 480 eV). A barrier joins r²SCAN's Fermi level to the bulk's HSE06 band edges through the electrostatic potential in that middle, with spin–orbit coupling in the valence edge. It is the named face's, and the interface energy is the mean of that face's and the opposite one's. The interface energy is against the bulk semiconductor and the strained contact, whose strain energy is the learned potential's, at the chemical potentials given, which are in the middle of any range that is left free, and against the pure element for any added atoms. That with no reservoir has each cell at the potentials that favour it least, of those that the two crystals allow with the difference between the two mixed elements held as given. A relaxation has settled once its forces are under 0.12 eV/Å and the next step promises under 0.03 eV, or once they are under 0.35 eV/Å and two steps have gained under 0.03 eV.", "check_against_measurements": {"summary": "This method failed its comparison with measurements on such contacts. Against published electron barriers of 13 contacts on GaN and AlN, it was 1.16 eV off (root mean square), though studies of n-type and p-type layers differ by more than that among themselves. Within one study, the difference between two contacts was 1.00 eV off, which is worse than the 0.42 eV of predicting none. AlGaN₂, BN, most compounds and interface energies are unchecked. That comparison came before the search was made to favour stoichiometric faces, and a rerun of most of its cases was still worse than predicting none. The calculated gaps of GaN and AlN are 3.15 and 5.61 eV, against a measured 3.43 (Liu et al., MRS Proceedings) and 6.02 (Physical Review B 82, 075208, 2010). So these values are this method's, and aren't known to be a real contact's.", "properties": {}}, "notes": ["across this face the ordered alloy is a stack of pure planes, and each face is tried with only three of its four endings, so which parent compound's layer the contact meets, and a surplus of up to a plane, needn't be a preference", "on this polar face the barrier is rough, as the potential's slope in the semiconductor's middle is followed in a straight line to the face", "every interface is clean and at 0 K; the search lets the outer 3 to 4 Å of each crystal mix, which for a reactive metal can take up most or all of the contact, as that may be only 11 Å thick", "the search is short and can miss the lowest arrangement, and the barriers have no image lowering or band bending", "the k-mesh is shifted to leave out the zone's centre, so states at a band's very edge aren't sampled; a negative barrier means that the Fermi level lies in the band, and its size is rough", "VASP supplied the band edges' small steps from the k-mesh to the true extrema, and the spin–orbit shift", "the two mixed elements' chemical potentials differ as the energies of formation of AlN and GaN do, or as nearly as the contact allows", "in choosing the cells, any more or less N than a stoichiometric face has was priced at whichever end of the semiconductor's range of chemical potentials favours it least", "AlGaN₂ is an ordered crystal, which stands for the alloy with equal parts", "the search could add or remove outer atoms, so the element that meets the contact needn't be the one that usually ends this face"], "caution": "Some of these results are doubtful; see the notes after them.", "electron_barrier_eV": 2.26, "hole_barrier_eV": 1.92, "hse06_band_gap_eV": 4.18, "interface_energy_J_per_m2": 1.07, "interface_energy_with_no_reservoir_J_per_m2": 1.21, "values_are": "means over the cells", "cells_without_a_result": 0, "barrier_standard_error_eV": 0.16, "barrier_standard_error_is": "from the 0.27 eV by which such a contact's cells usually scatter", "chemical_potentials_against_the_elements_eV": {"Al": -2.6, "Ga": -0.65, "N": -0.65, "Mg": -0.21, "Ag": -0.21}, "cells": [{"contact_face": "(111)", "contact_strains_percent": [2.9, 2.9], "area_angstrom2": 60.0, "formula": "Ag18Al28Ga35Mg20N63", "electron_barrier_eV": 2.15, "hole_barrier_eV": 2.03, "interface_energy_J_per_m2": 1.05, "rough_electron_barrier_at_the_opposite_face_eV": 1.05, "k_mesh": [4, 4, 1], "largest_force_eV_per_angstrom": 0.095, "relaxation_settled": true, "thickest_mixed_layer_angstrom": 2.3, "contact_atoms": 38, "contact_atoms_over_3.6_angstrom_from_the_semiconductors": 20, "structure_from_the_learned_potential": {"lattice_angstrom": [[-1.573, 8.172, 0.0], [-6.291, -5.448, 0.0], [-0.161, 1.223, 35.363]], "species": ["Ag", "Ag", "Ag", "Ag", "Ag", "Ag", "Mg", "Mg", "Mg", "Mg", "Mg", "N", "N", "N", "N", "N", "N", "N", "Ga", "Ga", "Ga", "Ga", "Ga", "Ga", "Ga", "N", "N", "N", "N", "N", "N", "N", "Al", "Al", "Al", "Al", "Al", "Al", "Al", "N", "N", "N", "N", "N", "N", "N", "Ga", "Ga", "Ga", "Ga", "Ga", "Ga", "Ga", "N", "N", "N", "N", "N", "N", "N", "Al", "Al", "Al", "Al", "Al", "Al", "Al", "N", "N", "N", "N", "N", "N", "N", "Ga", "Ga", "Ga", "Ga", "Ga", "Ga", "Ga", "N", "N", "N", "N", "N", "N", "N", "Al", "Al", "Al", "Al", "Al", "Al", "Al", "N", "N", "N", "N", "N", "N", "N", "Ga", "Ga", "Ga", "Ga", "Ga", "Ga", "Ga", "Al", "Al", "N", "N", "N", "N", "N", "N", "N", "Al", "Al", "Al", "Al", "Al", "Ga", "N", "N", "N", "N", "N", "Ga", "Ga", "Ga", "N", "Ga", "Mg", "Ga", "N", "Mg", "Mg", "Ga", "Ag", "Ag", "Ag", "Mg", "Mg", "Mg", "Ag", "Ag", "Ag", "Mg", "Mg", "Mg", "Ag", "Ag", "Ag", "Mg", "Mg", "Mg", "Ag", "Ag", "Ag", "Mg", "Mg", "Mg"], "cartesian_positions_angstrom": [[-3.74, -0.792, -14.418], [-6.888, 2.607, -14.423], [-1.963, 3.669, -14.458], [-5.713, -2.762, -13.756], [-2.688, 6.33, -13.713], [-4.191, 1.901, -13.782], [-6.279, 0.006, -12.608], [-1.573, 0.902, -12.07], [-3.075, 3.704, -11.934], [-3.249, -1.793, -11.918], [-6.26, 3.539, -11.923], [-6.277, -5.354, -10.627], [-3.074, -0.062, -10.626], [-1.664, 2.687, -10.634], [-4.733, 2.786, -10.59], [-3.194, 5.403, -10.595], [-4.659, -2.746, -10.591], [-6.291, -0.001, -10.556], [-3.217, 1.751, -9.865], [-6.313, -3.539, -9.866], [-1.482, -0.939, -9.865], [-6.3, 1.8, -9.868], [-1.555, 4.538, -9.874], [-4.728, -0.893, -9.868], [-4.718, 4.538, -9.713], [-6.295, -3.609, -7.918], [-3.163, 1.8, -7.917], [-1.549, -0.917, -7.917], [-6.293, 1.82, -7.92], [-4.713, -0.908, -7.919], [-1.575, 4.535, -7.923], [-4.718, 4.54, -7.819], [-1.588, 2.722, -7.325], [-3.135, -0.013, -7.324], [-6.285, -5.434, -7.324], [-6.291, -0.001, -7.325], [-4.723, 2.707, -7.292], [-3.128, 5.451, -7.292], [-4.73, -2.712, -7.292], [-4.725, -2.719, -5.42], [-6.292, 0.0, -5.443], [-3.142, -0.004, -5.442], [-4.721, 2.717, -5.42], [0.001, 0.006, -5.442], [-1.58, 2.723, -5.442], [-3.139, 5.451, -5.42], [-6.297, -3.629, -4.752], [-1.57, 4.537, -4.752], [-4.718, -0.902, -4.752], [-6.297, 1.815, -4.752], [-1.569, -0.904, -4.752], [-3.145, 1.811, -4.752], [-4.719, 4.541, -4.753], [-6.291, -3.632, -2.798], [-1.573, 4.54, -2.798], [-4.718, -0.908, -2.798], [-6.291, 1.816, -2.798], [-1.573, -0.908, -2.798], [-3.145, 1.816, -2.798], [-4.718, 4.54, -2.798], [-4.718, -2.724, -2.226], [-6.291, 0.0, -2.226], [-3.145, 0.0, -2.226], [-4.718, 2.724, -2.226], [0.0, 0.0, -2.226], [-1.573, 2.724, -2.226], [-3.145, 5.448, -2.226], [-4.718, -2.724, -0.334], [-6.291, 0.0, -0.334], [-3.145, 0.0, -0.334], [-4.718, 2.724, -0.334], [0.0, 0.0, -0.334], [-1.573, 2.724, -0.334], [-3.145, 5.448, -0.334], [-6.291, -3.632, 0.334], [-1.573, 4.54, 0.334], [-4.718, -0.908, 0.334], [-6.291, 1.816, 0.334], [-1.573, -0.908, 0.334], [-3.145, 1.816, 0.334], [-4.718, 4.54, 0.334], [-6.291, -3.632, 2.3], [-1.573, 4.54, 2.3], [-4.718, -0.908, 2.3], [-6.291, 1.816, 2.3], [-1.573, -0.908, 2.3], [-3.145, 1.816, 2.3], [-4.718, 4.54, 2.3], [-4.718, -2.724, 2.872], [-6.291, 0.0, 2.872], [-3.145, 0.0, 2.872], [-4.718, 2.724, 2.872], [0.0, 0.0, 2.872], [-1.573, 2.724, 2.872], [-3.145, 5.448, 2.872], [-4.717, -2.722, 4.767], [-6.295, -0.004, 4.783], [-3.143, -0.002, 4.763], [-4.718, 2.722, 4.769], [-0.009, -0.001, 4.767], [-1.577, 2.727, 4.784], [-3.141, 5.453, 4.781], [-6.286, -3.635, 5.412], [-1.577, 4.542, 5.432], [-4.708, -0.906, 5.42], [-6.297, 1.824, 5.416], [-1.579, -0.9, 5.436], [-3.152, 1.805, 5.421], [-4.716, 4.541, 5.412], [-3.152, -0.0, 8.024], [-1.569, 2.664, 7.912], [-1.588, -0.9, 7.419], [-4.714, 4.548, 7.379], [-4.698, -0.906, 7.39], [-6.295, 1.83, 7.373], [-6.279, -3.64, 7.378], [-1.582, 4.537, 7.478], [-3.15, 1.793, 7.397], [-3.186, 5.475, 7.956], [-4.714, -2.723, 7.932], [-1.574, 8.167, 7.984], [-4.72, 2.731, 7.94], [-6.244, 0.034, 7.923], [-1.521, 4.518, 10.024], [-0.058, 0.012, 9.848], [-4.689, -2.727, 9.826], [-4.683, 2.76, 9.794], [-3.157, 5.471, 9.955], [-6.248, -0.004, 9.808], [-6.251, -3.663, 10.521], [-3.178, 1.918, 10.548], [-4.753, 4.491, 10.532], [-1.549, 2.664, 9.851], [-1.542, -0.842, 10.657], [-6.284, 1.844, 10.634], [-4.806, -0.971, 10.572], [-3.184, 0.014, 10.007], [-2.486, 5.062, 12.615], [-3.599, 0.224, 12.708], [-6.825, 4.088, 12.833], [-2.628, 7.657, 13.334], [-5.872, -1.361, 13.105], [-4.296, 3.012, 12.93], [-4.895, 5.758, 14.339], [-6.332, 1.285, 14.137], [-1.694, 2.244, 14.086], [-2.086, 4.9, 15.245], [-3.793, 0.388, 15.37], [-7.083, 3.907, 15.366], [-5.856, -1.5, 16.078], [-2.81, 7.546, 16.154], [-4.305, 3.132, 16.022], [-4.887, 5.78, 17.337], [-6.388, 1.251, 16.985], [-1.727, 2.165, 17.078], [-2.23, 4.883, 18.038], [-3.807, 0.338, 18.115], [-6.976, 3.953, 18.111], [-5.939, -1.488, 18.847], [-2.783, 7.596, 18.907], [-4.312, 3.065, 18.81], [-4.883, 5.767, 20.348], [-6.426, 1.242, 19.808], [-1.735, 2.155, 20.061]]}, "structure_relaxed_in_r2scan": {"lattice_angstrom": [[-1.573, 8.172, 0.0], [-6.291, -5.448, 0.0], [-0.477, 1.442, 35.412]], "species": ["Ag", "Ag", "Ag", "Ag", "Ag", "Ag", "Mg", "Mg", "Mg", "Mg", "Mg", "N", "N", "N", "N", "N", "N", "N", "Ga", "Ga", "Ga", "Ga", "Ga", "Ga", "Ga", "N", "N", "N", "N", "N", "N", "N", "Al", "Al", "Al", "Al", "Al", "Al", "Al", "N", "N", "N", "N", "N", "N", "N", "Ga", "Ga", "Ga", "Ga", "Ga", "Ga", "Ga", "N", "N", "N", "N", "N", "N", "N", "Al", "Al", "Al", "Al", "Al", "Al", "Al", "N", "N", "N", "N", "N", "N", "N", "Ga", "Ga", "Ga", "Ga", "Ga", "Ga", "Ga", "N", "N", "N", "N", "N", "N", "N", "Al", "Al", "Al", "Al", "Al", "Al", "Al", "N", "N", "N", "N", "N", "N", "N", "Ga", "Ga", "Ga", "Ga", "Ga", "Ga", "Ga", "Al", "Al", "N", "N", "N", "N", "N", "N", "N", "Al", "Al", "Al", "Al", "Al", "Ga", "N", "N", "N", "N", "N", "Ga", "Ga", "Ga", "N", "Ga", "Mg", "Ga", "N", "Mg", "Mg", "Ga", "Ag", "Ag", "Ag", "Mg", "Mg", "Mg", "Ag", "Ag", "Ag", "Mg", "Mg", "Mg", "Ag", "Ag", "Ag", "Mg", "Mg", "Mg", "Ag", "Ag", "Ag", "Mg", "Mg", "Mg"], "cartesian_positions_angstrom": [[-3.712, -0.778, -14.435], [-6.878, 2.626, -14.468], [-1.949, 3.66, -14.46], [-5.684, -2.737, -13.808], [-2.672, 6.332, -13.772], [-4.206, 1.914, -13.821], [-6.234, 0.03, -12.609], [-1.583, 0.9, -12.104], [-3.076, 3.708, -11.947], [-3.263, -1.797, -11.944], [-6.265, 3.522, -11.957], [-6.276, -5.352, -10.603], [-3.071, -0.065, -10.599], [-1.667, 2.688, -10.608], [-4.738, 2.791, -10.554], [-3.193, 5.398, -10.557], [-4.654, -2.739, -10.55], [-6.289, 0.002, -10.541], [-3.218, 1.754, -9.868], [-6.311, -3.54, -9.87], [-1.484, -0.94, -9.868], [-6.302, 1.804, -9.869], [-1.554, 4.538, -9.876], [-4.726, -0.891, -9.866], [-4.719, 4.54, -9.709], [-6.298, -3.612, -7.906], [-3.16, 1.8, -7.905], [-1.552, -0.912, -7.904], [-6.294, 1.821, -7.904], [-4.714, -0.907, -7.902], [-1.573, 4.534, -7.908], [-4.718, 4.54, -7.799], [-1.586, 2.722, -7.326], [-3.137, -0.011, -7.324], [-6.286, -5.435, -7.325], [-6.292, 0.001, -7.326], [-4.722, 2.707, -7.295], [-3.128, 5.453, -7.297], [-4.731, -2.713, -7.296], [-4.724, -2.72, -5.414], [-6.292, -0.0, -5.434], [-3.141, -0.006, -5.431], [-4.719, 2.717, -5.413], [0.003, 0.006, -5.432], [-1.579, 2.723, -5.432], [-3.138, 5.45, -5.415], [-6.296, -3.63, -4.755], [-1.569, 4.537, -4.754], [-4.718, -0.903, -4.755], [-6.295, 1.814, -4.755], [-1.568, -0.905, -4.755], [-3.145, 1.81, -4.755], [-4.718, 4.54, -4.757], [-6.291, -3.632, -2.798], [-1.573, 4.54, -2.798], [-4.718, -0.908, -2.798], [-6.291, 1.816, -2.798], [-1.573, -0.908, -2.798], [-3.145, 1.816, -2.798], [-4.718, 4.54, -2.798], [-4.718, -2.724, -2.226], [-6.291, 0.0, -2.226], [-3.145, 0.0, -2.226], [-4.718, 2.724, -2.226], [0.0, 0.0, -2.226], [-1.573, 2.724, -2.226], [-3.145, 5.448, -2.226], [-4.718, -2.724, -0.334], [-6.291, 0.0, -0.334], [-3.145, 0.0, -0.334], [-4.718, 2.724, -0.334], [0.0, 0.0, -0.334], [-1.573, 2.724, -0.334], [-3.145, 5.448, -0.334], [-6.291, -3.632, 0.334], [-1.573, 4.54, 0.334], [-4.718, -0.908, 0.334], [-6.291, 1.816, 0.334], [-1.573, -0.908, 0.334], [-3.145, 1.816, 0.334], [-4.718, 4.54, 0.334], [-6.291, -3.632, 2.3], [-1.573, 4.54, 2.3], [-4.718, -0.908, 2.3], [-6.291, 1.816, 2.3], [-1.573, -0.908, 2.3], [-3.145, 1.816, 2.3], [-4.718, 4.54, 2.3], [-4.718, -2.724, 2.872], [-6.291, 0.0, 2.872], [-3.145, 0.0, 2.872], [-4.718, 2.724, 2.872], [0.0, 0.0, 2.872], [-1.573, 2.724, 2.872], [-3.145, 5.448, 2.872], [-4.714, -2.724, 4.761], [-6.294, -0.002, 4.764], [-3.14, -0.002, 4.758], [-4.714, 2.727, 4.764], [-0.009, -0.001, 4.762], [-1.572, 2.728, 4.762], [-3.143, 5.453, 4.757], [-6.289, -3.631, 5.425], [-1.581, 4.543, 5.433], [-4.712, -0.905, 5.424], [-6.295, 1.821, 5.422], [-1.578, -0.913, 5.447], [-3.141, 1.81, 5.429], [-4.707, 4.547, 5.431], [-3.152, 0.001, 8.001], [-1.565, 2.72, 7.96], [-1.589, -0.917, 7.414], [-4.699, 4.552, 7.388], [-4.707, -0.904, 7.376], [-6.298, 1.83, 7.369], [-6.283, -3.625, 7.378], [-1.586, 4.542, 7.397], [-3.134, 1.804, 7.388], [-3.14, 5.453, 8.027], [-4.704, -2.72, 7.944], [-1.586, 8.174, 7.977], [-4.714, 2.728, 7.94], [-6.286, 0.008, 7.934], [-1.444, 4.506, 10.509], [-0.072, 0.019, 9.828], [-4.676, -2.729, 9.83], [-4.67, 2.761, 9.788], [-3.118, 5.461, 10.006], [-6.276, -0.029, 9.776], [-6.256, -3.658, 10.507], [-3.155, 1.898, 10.508], [-4.734, 4.494, 10.542], [-1.547, 2.708, 9.866], [-1.558, -0.83, 10.654], [-6.293, 1.831, 10.532], [-4.793, -0.947, 10.52], [-3.176, 0.01, 9.944], [-2.818, 5.273, 12.663], [-3.876, 0.373, 12.728], [-7.107, 4.153, 12.842], [-2.889, 7.878, 13.358], [-6.249, -1.18, 12.935], [-4.601, 3.178, 12.987], [-5.288, 5.957, 14.348], [-6.662, 1.46, 14.153], [-1.996, 2.463, 14.025], [-2.466, 5.087, 15.343], [-4.151, 0.656, 15.385], [-7.494, 4.143, 15.355], [-6.198, -1.266, 16.023], [-3.184, 7.762, 16.132], [-4.667, 3.359, 16.029], [-5.25, 6.013, 17.359], [-6.756, 1.432, 17.02], [-2.052, 2.411, 17.063], [-2.578, 5.107, 18.119], [-4.126, 0.584, 18.152], [-7.322, 4.163, 18.1], [-6.242, -1.253, 18.831], [-3.143, 7.811, 18.897], [-4.669, 3.312, 18.813], [-5.186, 6.014, 20.388], [-6.773, 1.468, 19.875], [-2.047, 2.383, 20.102]]}}, {"contact_face": "(111)", "contact_strains_percent": [2.9, 2.9], "area_angstrom2": 60.0, "formula": "Ag18Al28Ga35Mg23N63", "electron_barrier_eV": 2.17, "hole_barrier_eV": 2.02, "interface_energy_J_per_m2": 1.17, "rough_electron_barrier_at_the_opposite_face_eV": 0.69, "k_mesh": [4, 4, 1], "largest_force_eV_per_angstrom": 0.023, "relaxation_settled": true, "thickest_mixed_layer_angstrom": 2.7, "contact_atoms": 41, "contact_atoms_over_3.6_angstrom_from_the_semiconductors": 23, "structure_from_the_learned_potential": {"lattice_angstrom": [[-1.573, 8.172, 0.0], [-6.291, -5.448, 0.0], [-3.002, 2.995, 36.386]], "species": ["Ag", "Ag", "Mg", "Mg", "Mg", "Ag", "Ag", "Ag", "Ag", "Mg", "Mg", "Mg", "Mg", "Mg", "N", "N", "N", "N", "N", "N", "N", "Ga", "Ga", "Ga", "Ga", "Ga", "Ga", "Ga", "N", "N", "N", "N", "N", "N", "N", "Al", "Al", "Al", "Al", "Al", "Al", "Al", "N", "N", "N", "N", "N", "N", "N", "Ga", "Ga", "Ga", "Ga", "Ga", "Ga", "Ga", "N", "N", "N", "N", "N", "N", "N", "Al", "Al", "Al", "Al", "Al", "Al", "Al", "N", "N", "N", "N", "N", "N", "N", "Ga", "Ga", "Ga", "Ga", "Ga", "Ga", "Ga", "N", "N", "N", "N", "N", "N", "N", "Al", "Al", "Al", "Al", "Al", "Al", "Al", "N", "N", "N", "N", "N", "N", "N", "Ga", "Ga", "Ga", "Ga", "Ga", "Ga", "Ga", "Al", "Al", "N", "N", "N", "N", "N", "N", "N", "Al", "Al", "Al", "Al", "Al", "Ga", "N", "N", "N", "N", "N", "Ga", "Ga", "Ga", "N", "Mg", "Ga", "Ga", "N", "Mg", "Mg", "Ga", "Ag", "Ag", "Ag", "Mg", "Mg", "Mg", "Ag", "Ag", "Ag", "Mg", "Mg", "Mg", "Ag", "Ag", "Ag", "Mg", "Mg", "Mg", "Ag", "Ag", "Ag", "Mg", "Mg", "Mg"], "cartesian_positions_angstrom": [[-1.536, -0.523, -15.192], [-6.283, -1.359, -14.911], [-4.15, 0.425, -14.869], [-5.766, -4.105, -14.744], [-2.636, 4.954, -14.709], [-4.71, 3.128, -14.216], [-2.034, 2.204, -13.832], [-6.862, 1.311, -13.789], [-3.701, -2.251, -13.709], [-1.535, -0.135, -12.344], [-6.324, -1.781, -12.064], [-4.628, 0.928, -11.981], [-6.315, 3.628, -11.944], [-3.197, 3.839, -11.914], [-4.728, 2.731, -10.659], [-0.034, 0.013, -10.647], [-6.186, -0.044, -10.65], [-3.106, 0.032, -10.655], [-1.582, 2.839, -10.622], [-4.801, -2.789, -10.623], [-3.156, 5.408, -10.52], [-6.34, 1.765, -9.884], [-4.637, -0.966, -9.87], [-3.086, 1.831, -9.854], [-6.384, -3.639, -9.83], [-1.578, -0.962, -9.842], [-1.531, 4.622, -9.808], [-4.757, 4.583, -9.807], [-6.296, 1.808, -7.943], [-4.697, -0.92, -7.923], [-3.142, 1.824, -7.922], [-1.573, -0.91, -7.911], [-6.312, -3.635, -7.899], [-4.735, 4.537, -7.888], [-1.554, 4.554, -7.88], [-4.726, 2.718, -7.322], [-0.002, -0.005, -7.312], [-3.14, 0.002, -7.312], [-3.146, 5.447, -7.302], [-6.27, -0.001, -7.308], [-4.731, -2.727, -7.3], [-1.577, 2.735, -7.296], [-4.725, -2.723, -5.43], [-6.283, 0.003, -5.436], [-3.145, 0.003, -5.439], [-4.722, 2.721, -5.446], [0.001, -0.002, -5.439], [-1.578, 2.726, -5.428], [-3.148, 5.448, -5.431], [-6.295, -3.633, -4.748], [-1.57, 4.545, -4.75], [-4.715, -0.907, -4.747], [-6.29, 1.817, -4.748], [-1.573, -0.907, -4.75], [-3.15, 1.818, -4.749], [-4.721, 4.538, -4.752], [-6.291, -3.632, -2.798], [-1.573, 4.54, -2.798], [-4.718, -0.908, -2.798], [-6.291, 1.816, -2.798], [-1.573, -0.908, -2.798], [-3.145, 1.816, -2.798], [-4.718, 4.54, -2.798], [-4.718, -2.724, -2.226], [-6.291, 0.0, -2.226], [-3.145, 0.0, -2.226], [-4.718, 2.724, -2.226], [0.0, 0.0, -2.226], [-1.573, 2.724, -2.226], [-3.145, 5.448, -2.226], [-4.718, -2.724, -0.334], [-6.291, 0.0, -0.334], [-3.145, 0.0, -0.334], [-4.718, 2.724, -0.334], [0.0, 0.0, -0.334], [-1.573, 2.724, -0.334], [-3.145, 5.448, -0.334], [-6.291, -3.632, 0.334], [-1.573, 4.54, 0.334], [-4.718, -0.908, 0.334], [-6.291, 1.816, 0.334], [-1.573, -0.908, 0.334], [-3.145, 1.816, 0.334], [-4.718, 4.54, 0.334], [-6.291, -3.632, 2.3], [-1.573, 4.54, 2.3], [-4.718, -0.908, 2.3], [-6.291, 1.816, 2.3], [-1.573, -0.908, 2.3], [-3.145, 1.816, 2.3], [-4.718, 4.54, 2.3], [-4.718, -2.724, 2.872], [-6.291, 0.0, 2.872], [-3.145, 0.0, 2.872], [-4.718, 2.724, 2.872], [0.0, 0.0, 2.872], [-1.573, 2.724, 2.872], [-3.145, 5.448, 2.872], [-4.716, -2.722, 4.772], [-6.293, 0.001, 4.765], [-3.149, 0.003, 4.775], [-4.719, 2.724, 4.774], [-0.0, -0.002, 4.773], [-1.574, 2.724, 4.77], [-3.149, 5.446, 4.775], [-6.29, -3.63, 5.415], [-1.57, 4.541, 5.421], [-4.724, -0.905, 5.422], [-6.29, 1.812, 5.422], [-1.576, -0.908, 5.426], [-3.144, 1.82, 5.424], [-4.721, 4.539, 5.427], [-4.728, 2.712, 7.953], [-4.729, -2.706, 7.947], [-6.284, 1.806, 7.399], [-1.562, 4.537, 7.391], [-1.574, -0.912, 7.398], [-6.284, -3.626, 7.382], [-3.143, 1.825, 7.413], [-4.73, -0.902, 7.394], [-4.725, 4.535, 7.424], [-1.555, 2.727, 7.943], [-3.154, -0.007, 7.95], [-7.857, 2.729, 7.94], [-6.298, -0.0, 7.982], [-3.128, 5.441, 7.953], [-3.104, 1.789, 10.393], [-7.812, 2.759, 9.803], [-3.212, 0.021, 9.829], [-1.532, 2.703, 9.868], [-3.121, 5.375, 9.837], [-6.336, 0.005, 9.917], [-4.723, -0.843, 10.589], [-6.251, -3.674, 10.53], [-4.708, 4.573, 10.349], [-4.715, -2.672, 9.882], [-1.572, -0.904, 10.492], [-1.606, 4.51, 10.596], [-6.371, 1.821, 10.558], [-4.728, 2.709, 9.937], [-4.664, 2.568, 12.738], [-6.18, -2.04, 12.903], [-3.098, 7.025, 13.224], [-2.556, 4.373, 13.119], [-4.082, -0.181, 13.116], [-7.328, 3.307, 12.91], [-1.977, 1.581, 14.158], [-6.716, 0.735, 14.161], [-5.103, 5.261, 14.229], [-4.485, 2.511, 15.411], [-6.112, -1.948, 15.576], [-2.931, 7.077, 15.76], [-7.129, 3.473, 15.939], [-4.013, -0.177, 16.09], [-2.455, 4.33, 16.079], [-5.101, 5.26, 17.121], [-1.899, 1.632, 17.117], [-6.653, 0.721, 17.133], [-3.021, 7.056, 18.472], [-6.149, -1.998, 18.349], [-4.571, 2.528, 18.188], [-7.197, 3.422, 18.749], [-4.082, -0.153, 18.896], [-2.504, 4.316, 18.877], [-5.122, 5.232, 19.88], [-1.951, 1.624, 19.908], [-6.666, 0.7, 19.949]]}, "structure_relaxed_in_r2scan": {"lattice_angstrom": [[-1.573, 8.172, 0.0], [-6.291, -5.448, 0.0], [-2.97, 3.001, 36.518]], "species": ["Ag", "Ag", "Mg", "Mg", "Mg", "Ag", "Ag", "Ag", "Ag", "Mg", "Mg", "Mg", "Mg", "Mg", "N", "N", "N", "N", "N", "N", "N", "Ga", "Ga", "Ga", "Ga", "Ga", "Ga", "Ga", "N", "N", "N", "N", "N", "N", "N", "Al", "Al", "Al", "Al", "Al", "Al", "Al", "N", "N", "N", "N", "N", "N", "N", "Ga", "Ga", "Ga", "Ga", "Ga", "Ga", "Ga", "N", "N", "N", "N", "N", "N", "N", "Al", "Al", "Al", "Al", "Al", "Al", "Al", "N", "N", "N", "N", "N", "N", "N", "Ga", "Ga", "Ga", "Ga", "Ga", "Ga", "Ga", "N", "N", "N", "N", "N", "N", "N", "Al", "Al", "Al", "Al", "Al", "Al", "Al", "N", "N", "N", "N", "N", "N", "N", "Ga", "Ga", "Ga", "Ga", "Ga", "Ga", "Ga", "Al", "Al", "N", "N", "N", "N", "N", "N", "N", "Al", "Al", "Al", "Al", "Al", "Ga", "N", "N", "N", "N", "N", "Ga", "Ga", "Ga", "N", "Mg", "Ga", "Ga", "N", "Mg", "Mg", "Ga", "Ag", "Ag", "Ag", "Mg", "Mg", "Mg", "Ag", "Ag", "Ag", "Mg", "Mg", "Mg", "Ag", "Ag", "Ag", "Mg", "Mg", "Mg", "Ag", "Ag", "Ag", "Mg", "Mg", "Mg"], "cartesian_positions_angstrom": [[-1.534, -0.51, -15.266], [-6.258, -1.364, -14.957], [-4.152, 0.454, -14.929], [-5.753, -4.115, -14.772], [-2.638, 4.945, -14.811], [-4.691, 3.124, -14.229], [-2.016, 2.206, -13.876], [-6.87, 1.316, -13.846], [-3.662, -2.232, -13.776], [-1.483, -0.131, -12.42], [-6.325, -1.809, -12.1], [-4.622, 0.91, -12.032], [-6.339, 3.641, -11.983], [-3.181, 3.9, -11.97], [-4.73, 2.734, -10.636], [-0.025, 0.013, -10.612], [-6.187, -0.046, -10.617], [-3.112, 0.041, -10.632], [-1.578, 2.847, -10.579], [-4.798, -2.79, -10.584], [-3.156, 5.403, -10.482], [-6.331, 1.768, -9.894], [-4.637, -0.964, -9.874], [-3.094, 1.844, -9.87], [-6.384, -3.637, -9.829], [-1.582, -0.951, -9.866], [-1.526, 4.622, -9.805], [-4.758, 4.571, -9.812], [-6.294, 1.808, -7.929], [-4.698, -0.92, -7.908], [-3.144, 1.825, -7.912], [-1.574, -0.908, -7.906], [-6.312, -3.635, -7.88], [-4.736, 4.535, -7.873], [-1.554, 4.556, -7.859], [-4.725, 2.717, -7.326], [-0.003, -0.007, -7.32], [-3.138, 0.003, -7.322], [-3.147, 5.45, -7.313], [-6.269, -0.001, -7.312], [-4.732, -2.727, -7.304], [-1.579, 2.734, -7.302], [-4.724, -2.724, -5.42], [-6.281, 0.002, -5.425], [-3.142, 0.003, -5.432], [-4.721, 2.72, -5.435], [0.002, -0.004, -5.431], [-1.577, 2.726, -5.418], [-3.148, 5.448, -5.425], [-6.295, -3.635, -4.753], [-1.57, 4.544, -4.756], [-4.713, -0.908, -4.752], [-6.29, 1.816, -4.752], [-1.573, -0.908, -4.755], [-3.149, 1.816, -4.753], [-4.72, 4.537, -4.757], [-6.291, -3.632, -2.798], [-1.573, 4.54, -2.798], [-4.718, -0.908, -2.798], [-6.291, 1.816, -2.798], [-1.573, -0.908, -2.798], [-3.145, 1.816, -2.798], [-4.718, 4.54, -2.798], [-4.718, -2.724, -2.226], [-6.291, 0.0, -2.226], [-3.145, 0.0, -2.226], [-4.718, 2.724, -2.226], [0.0, 0.0, -2.226], [-1.573, 2.724, -2.226], [-3.145, 5.448, -2.226], [-4.718, -2.724, -0.334], [-6.291, 0.0, -0.334], [-3.145, 0.0, -0.334], [-4.718, 2.724, -0.334], [0.0, 0.0, -0.334], [-1.573, 2.724, -0.334], [-3.145, 5.448, -0.334], [-6.291, -3.632, 0.334], [-1.573, 4.54, 0.334], [-4.718, -0.908, 0.334], [-6.291, 1.816, 0.334], [-1.573, -0.908, 0.334], [-3.145, 1.816, 0.334], [-4.718, 4.54, 0.334], [-6.291, -3.632, 2.3], [-1.573, 4.54, 2.3], [-4.718, -0.908, 2.3], [-6.291, 1.816, 2.3], [-1.573, -0.908, 2.3], [-3.145, 1.816, 2.3], [-4.718, 4.54, 2.3], [-4.718, -2.724, 2.872], [-6.291, 0.0, 2.872], [-3.145, 0.0, 2.872], [-4.718, 2.724, 2.872], [0.0, 0.0, 2.872], [-1.573, 2.724, 2.872], [-3.145, 5.448, 2.872], [-4.714, -2.722, 4.758], [-6.29, -0.0, 4.756], [-3.146, 0.003, 4.763], [-4.716, 2.724, 4.76], [0.004, -0.001, 4.762], [-1.572, 2.723, 4.758], [-3.146, 5.446, 4.762], [-6.286, -3.628, 5.426], [-1.568, 4.539, 5.429], [-4.722, -0.907, 5.432], [-6.285, 1.812, 5.432], [-1.573, -0.908, 5.431], [-3.144, 1.82, 5.434], [-4.72, 4.538, 5.435], [-4.721, 2.721, 7.982], [-4.715, -2.713, 7.976], [-6.278, 1.809, 7.388], [-1.562, 4.535, 7.381], [-1.573, -0.908, 7.383], [-6.281, -3.622, 7.376], [-3.143, 1.827, 7.397], [-4.729, -0.907, 7.386], [-4.723, 4.534, 7.398], [-1.556, 2.724, 7.966], [-3.156, -0.002, 7.965], [-7.853, 2.732, 7.953], [-6.298, -0.001, 7.991], [-3.134, 5.44, 7.964], [-3.109, 1.784, 10.458], [-7.807, 2.765, 9.797], [-3.214, 0.025, 9.823], [-1.535, 2.696, 9.87], [-3.123, 5.384, 9.823], [-6.337, 0.003, 9.897], [-4.724, -0.851, 10.604], [-6.241, -3.667, 10.56], [-4.683, 4.581, 10.474], [-4.69, -2.683, 9.882], [-1.569, -0.897, 10.496], [-1.608, 4.513, 10.59], [-6.36, 1.82, 10.558], [-4.723, 2.721, 9.931], [-4.7, 2.588, 12.731], [-6.201, -2.008, 12.841], [-3.124, 7.032, 13.244], [-2.605, 4.41, 13.057], [-4.103, -0.152, 13.089], [-7.409, 3.328, 12.928], [-2.01, 1.607, 14.202], [-6.737, 0.738, 14.197], [-5.099, 5.249, 14.267], [-4.51, 2.497, 15.454], [-6.156, -1.984, 15.552], [-2.905, 7.079, 15.768], [-7.146, 3.476, 15.938], [-4.047, -0.199, 16.029], [-2.503, 4.335, 16.074], [-5.119, 5.248, 17.157], [-1.915, 1.609, 17.12], [-6.664, 0.702, 17.134], [-3.045, 7.033, 18.487], [-6.164, -2.013, 18.328], [-4.581, 2.536, 18.235], [-7.24, 3.416, 18.774], [-4.11, -0.169, 18.868], [-2.498, 4.305, 18.929], [-5.138, 5.242, 19.933], [-1.962, 1.593, 19.941], [-6.653, 0.714, 19.972]]}}, {"contact_face": "(110)", "contact_strains_percent": [4.2, -6.7], "area_angstrom2": 60.0, "formula": "Ag22Al28Ga34Mg26N63", "electron_barrier_eV": 2.47, "hole_barrier_eV": 1.71, "interface_energy_J_per_m2": 1.0, "rough_electron_barrier_at_the_opposite_face_eV": 1.2, "k_mesh": [6, 2, 1], "largest_force_eV_per_angstrom": 0.185, "relaxation_settled": true, "thickest_mixed_layer_angstrom": 2.4, "contact_atoms": 48, "contact_atoms_over_3.6_angstrom_from_the_semiconductors": 28, "structure_from_the_learned_potential": {"lattice_angstrom": [[0.0, 5.448, 0.0], [-11.009, -2.724, 0.0], [-4.916, 1.586, 37.338]], "species": ["Mg", "Mg", "Mg", "Mg", "Ag", "Ag", "Ag", "Ag", "Ag", "Ag", "Mg", "Mg", "Mg", "Mg", "Mg", "N", "N", "N", "N", "N", "N", "N", "Ga", "Ga", "Ga", "Ga", "Ga", "Ga", "Ga", "N", "N", "N", "N", "N", "N", "N", "Al", "Al", "Al", "Al", "Al", "Al", "Al", "N", "N", "N", "N", "N", "N", "N", "Ga", "Ga", "Ga", "Ga", "Ga", "Ga", "Ga", "N", "N", "N", "N", "N", "N", "N", "Al", "Al", "Al", "Al", "Al", "Al", "Al", "N", "N", "N", "N", "N", "N", "N", "Ga", "Ga", "Ga", "Ga", "Ga", "Ga", "Ga", "N", "N", "N", "N", "N", "N", "N", "Al", "Al", "Al", "Al", "Al", "Al", "Al", "N", "N", "N", "N", "N", "N", "N", "Ga", "Ga", "Ga", "Ga", "Ga", "Ga", "Ga", "Al", "Al", "N", "N", "N", "N", "N", "N", "N", "Al", "Al", "Al", "Al", "Al", "N", "Ga", "N", "Ga", "N", "N", "Ga", "N", "Mg", "Mg", "Ga", "N", "Ga", "N", "Mg", "Mg", "Mg", "Ag", "Ag", "Ag", "Ga", "Ag", "Ag", "Ag", "Mg", "Ag", "Mg", "Mg", "Mg", "Ag", "Mg", "Ag", "Mg", "Ag", "Mg", "Ag", "Mg", "Ag", "Mg", "Ag", "Mg", "Ag", "Mg", "Ag", "Mg", "Ag"], "cartesian_positions_angstrom": [[-8.978, 0.74, -14.938], [-0.567, 1.246, -14.879], [-3.695, 4.471, -14.806], [-6.145, 2.427, -14.811], [-0.827, 3.97, -14.751], [-3.44, 1.776, -14.755], [-6.353, -0.25, -14.355], [-8.636, -2.029, -14.268], [-2.244, 0.125, -12.839], [-10.211, -0.242, -12.806], [-2.013, 2.854, -12.498], [-10.572, 2.49, -12.46], [-4.712, 0.944, -12.056], [-7.85, 0.934, -11.988], [-6.36, 3.636, -11.972], [-6.299, -0.038, -10.676], [-4.795, 2.664, -10.667], [-7.795, 2.662, -10.605], [-3.206, 0.046, -10.614], [-9.373, 0.057, -10.578], [-1.602, 2.768, -10.508], [-10.979, -2.694, -10.486], [-11.008, -0.856, -9.913], [-1.582, 4.595, -9.898], [-4.678, -0.973, -9.876], [-3.139, 1.842, -9.847], [-7.909, -0.971, -9.836], [-9.44, 1.845, -9.8], [-6.28, 1.763, -9.759], [-4.723, -0.929, -7.934], [-11.001, -0.884, -7.929], [-1.583, 4.565, -7.924], [-7.858, -0.927, -7.908], [-3.158, 1.822, -7.907], [-9.424, 1.822, -7.875], [-6.286, 1.789, -7.86], [-1.567, 2.745, -7.341], [-0.01, 0.024, -7.333], [-3.144, 0.002, -7.324], [-9.444, -0.001, -7.31], [-6.286, -0.03, -7.299], [-4.708, 2.716, -7.292], [-7.865, 2.714, -7.28], [-9.434, -0.001, -5.431], [-6.29, -0.009, -5.428], [-7.861, 2.723, -5.415], [-3.153, 0.002, -5.441], [-4.719, 2.725, -5.424], [-0.004, 0.006, -5.443], [-1.574, 2.728, -5.449], [-11.014, -0.905, -4.759], [-7.867, -0.907, -4.746], [-9.445, 1.818, -4.755], [-4.714, -0.908, -4.746], [-6.289, 1.811, -4.748], [-1.574, 4.542, -4.762], [-3.138, 1.817, -4.756], [-11.009, -0.908, -2.798], [-7.864, -0.908, -2.798], [-9.436, 1.816, -2.798], [-4.718, -0.908, -2.798], [-6.291, 1.816, -2.798], [-1.573, 4.54, -2.798], [-3.145, 1.816, -2.798], [-9.436, 0.0, -2.226], [-6.291, 0.0, -2.226], [-7.864, 2.724, -2.226], [-3.145, 0.0, -2.226], [-4.718, 2.724, -2.226], [0.0, 0.0, -2.226], [-1.573, 2.724, -2.226], [-9.436, 0.0, -0.334], [-6.291, 0.0, -0.334], [-7.864, 2.724, -0.334], [-3.145, 0.0, -0.334], [-4.718, 2.724, -0.334], [0.0, 0.0, -0.334], [-1.573, 2.724, -0.334], [-11.009, -0.908, 0.334], [-7.864, -0.908, 0.334], [-9.436, 1.816, 0.334], [-4.718, -0.908, 0.334], [-6.291, 1.816, 0.334], [-1.573, 4.54, 0.334], [-3.145, 1.816, 0.334], [-11.009, -0.908, 2.3], [-7.864, -0.908, 2.3], [-9.436, 1.816, 2.3], [-4.718, -0.908, 2.3], [-6.291, 1.816, 2.3], [-1.573, 4.54, 2.3], [-3.145, 1.816, 2.3], [-9.436, 0.0, 2.872], [-6.291, 0.0, 2.872], [-7.864, 2.724, 2.872], [-3.145, 0.0, 2.872], [-4.718, 2.724, 2.872], [0.0, 0.0, 2.872], [-1.573, 2.724, 2.872], [-9.441, 0.0, 4.85], [-6.27, 0.008, 4.766], [-7.852, 2.717, 4.763], [-3.142, 0.002, 4.772], [-4.721, 2.726, 4.774], [-0.016, -0.006, 4.764], [-1.592, 2.73, 4.772], [-11.071, -0.931, 5.391], [-7.806, -0.924, 5.375], [-9.439, 1.873, 5.388], [-4.702, -0.911, 5.437], [-6.275, 1.814, 5.443], [-1.588, 4.537, 5.447], [-3.16, 1.812, 5.441], [-9.438, -0.006, 7.453], [-3.149, 0.002, 7.984], [-7.851, -0.913, 7.372], [-3.143, 1.812, 7.408], [-6.298, 1.823, 7.407], [-11.016, -0.931, 7.404], [-4.716, -0.902, 7.402], [-1.569, 4.54, 7.416], [-9.44, 1.831, 7.404], [-7.853, 2.733, 7.985], [-6.284, 0.008, 7.978], [-4.716, 2.731, 7.996], [-1.575, 2.722, 8.0], [-11.025, -2.736, 8.032], [-7.928, 2.763, 9.857], [-1.616, 4.476, 10.547], [-1.558, 2.712, 9.856], [-9.424, 1.838, 10.481], [-6.313, -0.042, 9.844], [-4.688, 2.756, 9.874], [-4.754, -0.912, 10.504], [-0.01, 5.361, 9.924], [-11.046, -0.965, 10.796], [-6.296, 1.809, 10.641], [-3.143, 1.868, 10.49], [-3.159, 0.019, 9.922], [-7.764, -0.96, 10.604], [-9.306, 0.064, 11.019], [-11.276, 1.665, 13.252], [-3.032, 0.192, 13.071], [-8.72, 0.161, 13.045], [-5.869, -0.284, 13.033], [-8.063, 2.931, 13.131], [-5.241, 2.441, 13.272], [-2.542, 2.897, 12.898], [-11.27, -1.146, 13.666], [-1.603, 0.224, 15.728], [-7.118, 1.44, 15.4], [-9.708, 2.641, 15.555], [-4.013, 3.984, 15.313], [-4.319, 1.222, 15.64], [-6.904, -1.251, 15.489], [-1.498, 2.968, 15.686], [-9.662, -0.08, 15.705], [-2.948, 4.763, 17.902], [-2.858, 2.05, 17.97], [-11.111, -1.333, 17.908], [-11.149, 1.393, 17.938], [-5.64, 2.748, 17.879], [-5.694, 0.014, 17.826], [-8.35, 0.826, 17.939], [-8.348, 3.547, 17.915], [-1.512, 3.1, 20.366], [-1.499, 0.382, 20.136], [-9.791, 2.362, 20.27], [-9.78, -0.366, 20.176], [-4.289, 1.119, 20.199], [-4.261, 3.853, 20.141], [-7.009, -0.96, 20.239], [-7.028, 1.765, 20.279]]}, "structure_relaxed_in_r2scan": {"lattice_angstrom": [[0.0, 5.448, 0.0], [-11.009, -2.724, 0.0], [-4.867, 1.553, 37.346]], "species": ["Mg", "Mg", "Mg", "Mg", "Ag", "Ag", "Ag", "Ag", "Ag", "Ag", "Mg", "Mg", "Mg", "Mg", "Mg", "N", "N", "N", "N", "N", "N", "N", "Ga", "Ga", "Ga", "Ga", "Ga", "Ga", "Ga", "N", "N", "N", "N", "N", "N", "N", "Al", "Al", "Al", "Al", "Al", "Al", "Al", "N", "N", "N", "N", "N", "N", "N", "Ga", "Ga", "Ga", "Ga", "Ga", "Ga", "Ga", "N", "N", "N", "N", "N", "N", "N", "Al", "Al", "Al", "Al", "Al", "Al", "Al", "N", "N", "N", "N", "N", "N", "N", "Ga", "Ga", "Ga", "Ga", "Ga", "Ga", "Ga", "N", "N", "N", "N", "N", "N", "N", "Al", "Al", "Al", "Al", "Al", "Al", "Al", "N", "N", "N", "N", "N", "N", "N", "Ga", "Ga", "Ga", "Ga", "Ga", "Ga", "Ga", "Al", "Al", "N", "N", "N", "N", "N", "N", "N", "Al", "Al", "Al", "Al", "Al", "N", "Ga", "N", "Ga", "N", "N", "Ga", "N", "Mg", "Mg", "Ga", "N", "Ga", "N", "Mg", "Mg", "Mg", "Ag", "Ag", "Ag", "Ga", "Ag", "Ag", "Ag", "Mg", "Ag", "Mg", "Mg", "Mg", "Ag", "Mg", "Ag", "Mg", "Ag", "Mg", "Ag", "Mg", "Ag", "Mg", "Ag", "Mg", "Ag", "Mg", "Ag", "Mg", "Ag"], "cartesian_positions_angstrom": [[-8.972, 0.796, -14.977], [-0.493, 1.299, -14.942], [-3.728, 4.492, -14.849], [-6.138, 2.434, -14.825], [-0.834, 4.01, -14.832], [-3.41, 1.813, -14.81], [-6.353, -0.233, -14.322], [-8.606, -1.993, -14.255], [-2.22, 0.176, -12.929], [-10.202, -0.213, -12.827], [-1.982, 2.89, -12.515], [-10.587, 2.519, -12.481], [-4.672, 0.953, -12.06], [-7.839, 0.952, -11.999], [-6.328, 3.622, -11.984], [-6.296, -0.045, -10.642], [-4.791, 2.664, -10.617], [-7.786, 2.661, -10.576], [-3.213, 0.05, -10.566], [-9.368, 0.057, -10.553], [-1.605, 2.773, -10.503], [-10.974, -2.693, -10.485], [-11.006, -0.853, -9.931], [-1.586, 4.603, -9.914], [-4.68, -0.968, -9.861], [-3.135, 1.845, -9.844], [-7.904, -0.97, -9.84], [-9.439, 1.846, -9.809], [-6.277, 1.755, -9.755], [-4.726, -0.93, -7.908], [-11.004, -0.884, -7.925], [-1.582, 4.568, -7.916], [-7.858, -0.926, -7.895], [-3.154, 1.825, -7.889], [-9.424, 1.822, -7.868], [-6.287, 1.788, -7.844], [-1.565, 2.748, -7.346], [-0.01, 0.024, -7.341], [-3.144, 0.003, -7.326], [-9.445, -0.001, -7.318], [-6.288, -0.03, -7.293], [-4.708, 2.714, -7.289], [-7.866, 2.714, -7.284], [-9.433, -0.001, -5.428], [-6.29, -0.01, -5.416], [-7.86, 2.722, -5.408], [-3.151, 0.001, -5.433], [-4.718, 2.724, -5.412], [-0.002, 0.006, -5.439], [-1.572, 2.729, -5.442], [-11.012, -0.906, -4.762], [-7.868, -0.909, -4.747], [-9.445, 1.817, -4.758], [-4.713, -0.909, -4.748], [-6.289, 1.81, -4.748], [-1.572, 4.542, -4.764], [-3.136, 1.817, -4.759], [-11.009, -0.908, -2.798], [-7.864, -0.908, -2.798], [-9.436, 1.816, -2.798], [-4.718, -0.908, -2.798], [-6.291, 1.816, -2.798], [-1.573, 4.54, -2.798], [-3.145, 1.816, -2.798], [-9.436, 0.0, -2.226], [-6.291, 0.0, -2.226], [-7.864, 2.724, -2.226], [-3.145, 0.0, -2.226], [-4.718, 2.724, -2.226], [0.0, 0.0, -2.226], [-1.573, 2.724, -2.226], [-9.436, 0.0, -0.334], [-6.291, 0.0, -0.334], [-7.864, 2.724, -0.334], [-3.145, 0.0, -0.334], [-4.718, 2.724, -0.334], [0.0, 0.0, -0.334], [-1.573, 2.724, -0.334], [-11.009, -0.908, 0.334], [-7.864, -0.908, 0.334], [-9.436, 1.816, 0.334], [-4.718, -0.908, 0.334], [-6.291, 1.816, 0.334], [-1.573, 4.54, 0.334], [-3.145, 1.816, 0.334], [-11.009, -0.908, 2.3], [-7.864, -0.908, 2.3], [-9.436, 1.816, 2.3], [-4.718, -0.908, 2.3], [-6.291, 1.816, 2.3], [-1.573, 4.54, 2.3], [-3.145, 1.816, 2.3], [-9.436, 0.0, 2.872], [-6.291, 0.0, 2.872], [-7.864, 2.724, 2.872], [-3.145, 0.0, 2.872], [-4.718, 2.724, 2.872], [0.0, 0.0, 2.872], [-1.573, 2.724, 2.872], [-9.441, -0.001, 4.758], [-6.29, 0.001, 4.759], [-7.866, 2.721, 4.759], [-3.144, -0.0, 4.759], [-4.719, 2.724, 4.758], [-0.002, -0.0, 4.76], [-1.571, 2.724, 4.766], [-11.006, -0.912, 5.441], [-7.867, -0.908, 5.423], [-9.44, 1.814, 5.433], [-4.717, -0.909, 5.427], [-6.292, 1.817, 5.432], [-1.572, 4.542, 5.434], [-3.148, 1.816, 5.428], [-9.427, -0.002, 7.989], [-3.153, 0.005, 7.955], [-7.863, -0.907, 7.367], [-3.149, 1.812, 7.382], [-6.292, 1.822, 7.388], [-11.005, -0.915, 7.401], [-4.716, -0.908, 7.383], [-1.577, 4.546, 7.395], [-9.444, 1.81, 7.384], [-7.873, 2.728, 7.96], [-6.296, -0.001, 7.954], [-4.719, 2.725, 7.982], [-1.572, 2.719, 7.965], [-11.008, -2.731, 7.995], [-7.914, 2.756, 9.831], [-1.604, 4.499, 10.444], [-1.597, 2.725, 9.827], [-9.419, 1.821, 10.469], [-6.284, -0.053, 9.824], [-4.683, 2.744, 9.867], [-4.746, -0.92, 10.465], [-0.022, 5.38, 9.894], [-10.985, -0.906, 10.596], [-6.313, 1.806, 10.562], [-3.137, 1.868, 10.493], [-3.163, 0.032, 9.889], [-7.844, -0.916, 10.463], [-9.368, 0.032, 9.878], [-11.224, 1.744, 13.006], [-3.121, 0.024, 12.918], [-8.556, 0.44, 13.199], [-5.91, -0.354, 12.912], [-8.319, 3.166, 12.941], [-5.429, 2.387, 13.319], [-2.538, 2.723, 12.981], [-11.012, -1.032, 13.53], [-1.58, 0.3, 15.454], [-7.094, 1.473, 15.496], [-9.744, 2.53, 15.516], [-3.99, 3.962, 15.273], [-4.236, 1.229, 15.55], [-6.888, -1.263, 15.381], [-1.353, 3.048, 15.593], [-9.544, -0.185, 15.798], [-2.863, 4.852, 17.772], [-2.76, 2.143, 17.901], [-11.092, -1.409, 17.85], [-11.129, 1.322, 17.955], [-5.575, 2.738, 17.823], [-5.652, -0.005, 17.724], [-8.3, 0.831, 17.978], [-8.288, 3.532, 17.842], [-1.474, 3.071, 20.38], [-1.462, 0.353, 20.092], [-9.748, 2.348, 20.249], [-9.747, -0.395, 20.145], [-4.23, 1.133, 20.116], [-4.184, 3.88, 20.055], [-6.949, -0.968, 20.167], [-6.977, 1.768, 20.31]]}}], "notes_on_the_results": {"notes": ["in all of its cells the two crystals have mixed, so the interface isn't abrupt: the barrier there is that of the mixed layer found, and not of the contact's own crystal and face, and the interface energy includes the heat of that reaction, as far as this thin cell and short search let it go", "the search could add or remove atoms at the chemical potentials given, as if from a reservoir, and the interface energy includes what that gained; had the two crystals been their only source, with pure elements left over or the alloy's proportions shifted, the same cells would give 1.21 J/m², or less if those elements reacted in turn"]}, "run_times": ["structure search with the learned potential PET-MAD, 3 runs (164 to 173 atoms): 798 to 1,004 s each on 16 vCPUs (AMD EPYC).", "r²SCAN relaxation in our DFT code, 3 runs (164 to 173 atoms): 351 to 1,525 s each on 16 vCPUs (Intel Xeon).", "r²SCAN single point in our DFT code (164 atoms): 1,126 s on 16 vCPUs (Intel Xeon).", "r²SCAN single point in our DFT code, 2 runs (167 to 173 atoms): 216 to 273 s each on 16 vCPUs (Intel Xeon)."]}